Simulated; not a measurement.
{"formula": "Cs3CdMn2Cl9", "space_group": "P-3m1", "property": "magnetic ground state among collinear orders", "method": {"name": "r²SCAN+U+rVV10 (U = 1.7 eV on Mn)", "program": "dft", "known_error": "On oxides and halides with a U in our tests, it told rightly whether a magnet has a net moment or is an antiferromagnet in 158 of 184, missed measured ordered moments by 0.3 μB on average, and gave an order to 10 of 11 that really have none. Its competing phases and elements may have used any of our builds. Put on one zero, their energies agreed within 0.13 meV per atom in nine of ten, but about one magnetic run in fifty ended in another state."}, "notes": ["The moments are spins alone, and a site's is that within a sphere whose radius is about 0.4 of its atom's shortest bond.", "In our tests on five chlorides and bromides, the gap in r²SCAN with a U was up to 1.5 eV too narrow."], "caution": "Some of these results are doubtful; see the notes after them.", "values": {"magnetic_order": "antiferromagnetic", "kind_of_order_is_decided_in_this_method": true, "net_moment_μB_per_formula_unit": 0.0, "site_moments_μB": {"Mn": [4.48, -4.48]}, "list_of_orders": [{"order": "the ground state's order (spins opposed in all of the Mn–Mn pairs at 5.09 Å and all at 7.31 Å)", "energy_meV_per_magnetic_atom": -22}, {"order": "spins opposed in all of the Mn–Mn pairs at 5.09 Å and none at 7.31 Å", "energy_meV_per_magnetic_atom": -18.8}, {"order": "spins opposed in 2/3 of the Mn–Mn pairs at 5.09 Å and 2/3 at 7.31 Å", "energy_meV_per_magnetic_atom": -16.8}, {"order": "spins opposed in 2/3 of the Mn–Mn pairs at 5.09 Å and 1/3 at 7.31 Å", "energy_meV_per_magnetic_atom": -15.7}, {"order": "parallel spins", "energy_meV_per_magnetic_atom": 0}]}, "structure": {"cell": {"a": 7.257, "c": 8.889}, "sites": [["Cs", "1a", 0, 0, 0], ["Cs", "2d", "1/3", "2/3", 0.3342], ["Cd", "1b", 0, 0, 0.5], ["Mn", "2d", "1/3", "2/3", 0.8372], ["Cl", "3e", 0.5, 0, 0], ["Cl", "6i", 0.1697, 0.8303, 0.6706]], "relaxed_in": "r²SCAN+U+rVV10 (U = 1.7 eV on Mn)", "starting_structure": "a calculated one from the Alexandria database"}, "ground_state": {"method": "r²SCAN+U+rVV10", "program": "dft", "energy_above_hull_meV_per_atom": 3}, "notes_on_the_results": {"notes": ["By their coarse meshes of k-points, the list's energies can be several meV off.", "Spins are opposed in all of the Mn–Mn pairs at 5.09 Å and in none at 7.26 Å. The spins form alternating (001) layers, 2.9 to 6.0 Å apart. The pairs that Cl bridges at over 140° are Mn–Cl–Mn at 5.09 Å (180°), all opposed.", "This is the lowest state found from eight collinear starts. The list's distances and energies, per Mn, are from rougher runs with fewer k-points, on the structure relaxed from parallel spins. With the full k-points, and relaxed only where that promised a gain, this state lies 21 meV per Mn below parallel spins. Relaxing this order promised next to no gain, so its structure is the one to which the parallel start relaxed. The list leaves out further states, from −10.8 up."]}}